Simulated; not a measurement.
{"formula": "Nb4MoIr5", "space_group": "P4/mmm", "property": "electric field gradients and quadrupole couplings", "method": {"name": "r²SCAN", "program": "our DFT code", "known_error": "In our tests on 74 crystals, 83 quadrupole couplings of various elements lay typically 10% from the measured ones, and within 25% four times in five, though small ones can be far off."}, "notes": ["The gradients are for atoms at rest. Vzz is the tensor's principal value of largest size. A coupling is the size of eQVzz/h, for the isotope's tabulated quadrupole moment Q (Stone, IAEA, INDC(NDS)-0833, 2021). A site's number counts its element's sites in the structure's order. The gradients are calculated with harder PAW data than usual, which can change the gradients at elements other than Ir by about a tenth.", "Spin–orbit coupling is left out, which can move the gradients at and beside Ir. In our tests it moved some heavy elements' by next to nothing, and Bi's in Bi₂Se₃ by over half."], "caution": "Some of these results are doubtful; see the notes after them.", "values": {"sites": {"Nb1": {"Vzz_1e21_V_per_m2": -1.55, "asymmetry": 0.0, "isotope": "93Nb", "quadrupole_coupling_size_MHz": 12.0, "highest_NQR_line_MHz": 2.0}, "Nb2": {"Vzz_1e21_V_per_m2": -1.66, "asymmetry": 0.0, "isotope": "93Nb", "quadrupole_coupling_size_MHz": 12.8, "highest_NQR_line_MHz": 2.14}, "Mo": {"Vzz_1e21_V_per_m2": 2.67, "asymmetry": 0.0, "isotope": "95Mo", "quadrupole_coupling_size_MHz": 1.42, "highest_NQR_line_MHz": 0.425}}}, "structure": {"cell": {"a": 2.835, "c": 19.425}, "sites": [["Nb", "2g", 0, 0, 0.1991], ["Nb", "2g", 0, 0, 0.3995], ["Mo", "1a", 0, 0, 0], ["Ir", "1d", 0.5, 0.5, 0.5], ["Ir", "2h", 0.5, 0.5, 0.0958], ["Ir", "2h", 0.5, 0.5, 0.2993]], "relaxed_in": "r²SCAN", "starting_structure": "a calculated one from the Alexandria database"}, "ground_state": {"method": "r²SCAN", "program": "our DFT code", "energy_above_hull_meV_per_atom": 24, "magnetic_order": "none"}, "notes_on_the_results": {"notes": ["At Ir2, a coarser mesh of k-points changes the gradient by 23%.", "At Ir3, a coarser mesh of k-points changes the gradient by 7%.", "By Löwdin's projections, Ir1's d orbitals hold 7.92 electrons, and dxy + dx²−y² − (dxz + dyz)/2 − dz² is +0.01, with z along the axis of Vzz; Ir2's d orbitals hold 7.88 electrons, and dxy + dx²−y² − (dxz + dyz)/2 − dz² is −0.01, with z along the axis of Vzz; Ir3's d orbitals hold 7.91 electrons, and dxy + dx²−y² − (dxz + dyz)/2 − dz² is +0.01, with z along the axis of Vzz. These counts move charge from anions to cations, so they compare only between sites with like neighbours, and to about 0.03 electron. A positive imbalance makes Vzz more positive, but uneven p orbitals, which aren't counted, often outweigh it.", "The gradient at Ir1, Ir2 and Ir3 is less sure than the known error says. In our repeats of gradients over 0.3 × 10²¹ V/m² that passed our other checks, our DFT code's and VASP's sizes differed by over a quarter at 17 of 48 sites of Ni and 12 of 44 of Ir, against 4% of all others.", "At Nb1, Nb2 and Mo, a coarser mesh of k-points may change the gradient by up to a quarter, or by 0.04 × 10²¹ V/m² where it is small."]}, "run_times": {"this_property": ["Our DFT code, r²SCAN single point with electric field gradients, 2 runs (10 atoms, 800 eV cutoff): 62 s (1,296 k-points) and 81 s (2,400 k-points) on 16 vCPUs (AMD EPYC).", "Our DFT code, r²SCAN single point (10 atoms, 576 k-points): 28 s on 4 vCPUs (AMD EPYC).", "Together these used 40 vCPU-minutes."]}}